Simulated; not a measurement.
{"formula": "C36H34N2", "space_group": "P-1", "property": "Bader charges", "method": {"name": "r²SCAN+rVV10, with Bader's analysis of the density", "program": "our DFT code", "known_error": "In our tests on over 100 crystals, our DFT code's and VASP's mean charges of an element differed by 0.01 e in the median, and by about 0.3 e at most, in perchlorates, where our DFT code's match a calculation with all the electrons."}, "notes": ["Sites are numbered by element in the order of the structure's list, and are given only where an element's atoms differ by 0.05 e or more.", "A Bader charge is not an oxidation state: in a salt it's usually smaller, and in an alloy it also counts how the atoms share the space.", "Our own script averages the atoms' charges, and gives any maximum of the density on a bond between two like atoms of a non-metal or metalloid to those atoms.", "The remaining notes are on the crystal's structure and ground state.", "In a crystal of molecules, the gap in r²SCAN+rVV10 was typically 35 to 45% narrower than by G₀W₀ in our tests."], "values": {"mean_charges_e": {"C": 0.04, "H": 0.03, "N": -1.35}, "charges_of_unlike_sites_e": {"C1": -0.03, "C2": -0.05, "C3": -0.03, "C4": -0.04, "C5": -0.01, "C6": -0.03, "C7": -0.05, "C8": -0.05, "C9": 0.36, "C10": -0.03, "C11": -0.01, "C12": -0.03, "C13": -0.03, "C14": -0.02, "C15": 0.37, "C16": 0.08, "C17": -0.01, "C18": 0.41, "H1": 0.05, "H2": 0.04, "H3": 0.05, "H4": 0.04, "H5": 0.04, "H6": 0.01, "H7": 0.07, "H8": 0.05, "H9": 0.0, "H10": 0.05, "H11": 0.06, "H12": 0.01, "H13": -0.01, "H14": 0.01, "H15": 0.01, "H16": 0.05, "H17": 0.02}, "mean_basin_volumes_Å3": {"C": 10.4, "H": 6.8, "N": 11.1}}, "structure": {"cell": {"a": 6, "b": 11.387, "c": 11.652, "alpha": 119.7, "beta": 105.06, "gamma": 93.46}, "sites": [["C", "2i", 0.0127, 0.1545, 0.2501], ["C", "2i", 0.0215, 0.8399, 0.5457], ["C", "2i", 0.0955, 0.8083, 0.6487], ["C", "2i", 0.1666, 0.0947, 0.4575], ["C", "2i", 0.1994, 0.0857, 0.2501], ["C", "2i", 0.2218, 0.7544, 0.1078], ["C", "2i", 0.2326, 0.6499, 0.1364], ["C", "2i", 0.2773, 0.0589, 0.3577], ["C", "2i", 0.3094, 0.049, 0.143], ["C", "2i", 0.3135, 0.5365, 0.7663], ["C", "2i", 0.3358, 0.1215, 0.078], ["C", "2i", 0.3466, 0.3044, 0.8054], ["C", "2i", 0.3538, 0.1975, 0.831], ["C", "2i", 0.373, 0.5458, 0.3413], ["C", "2i", 0.4303, 0.8324, 0.126], ["C", "2i", 0.4494, 0.505, 0.2129], ["C", "2i", 0.448, 0.6185, 0.1808], ["C", "2i", 0.4719, 0.055, 0.9931], ["H", "2i", 0.0516, 0.8247, 0.8325], ["H", "2i", 0.1098, 0.8136, 0.4685], ["H", "2i", 0.0535, 0.7761, 0.0711], ["H", "2i", 0.0695, 0.589, 0.1212], ["H", "2i", 0.1763, 0.3244, 0.7697], ["H", "2i", 0.1802, 0.4525, 0.6696], ["H", "2i", 0.192, 0.1337, 0.8134], ["H", "2i", 0.2422, 0.7576, 0.6523], ["H", "2i", 0.2016, 0.574, 0.3289], ["H", "2i", 0.2286, 0.0726, 0.5391], ["H", "2i", 0.2703, 0.2133, 0.0976], ["H", "2i", 0.25, 0.5628, 0.854], ["H", "2i", 0.3159, 0.4144, 0.1215], ["H", "2i", 0.3587, 0.4595, 0.3579], ["H", "2i", 0.3304, 0.627, 0.7567], ["H", "2i", 0.4267, 0.0109, 0.3639], ["H", "2i", 0.5038, 0.6346, 0.4352], ["N", "2i", 0.4268, 0.94, 0.0982]], "relaxed_in": "r²SCAN+rVV10", "starting_structure": "a measured one from the Crystallography Open Database"}, "ground_state": {"method": "r²SCAN+rVV10", "program": "our DFT code", "energy_above_hull_meV_per_atom": 148, "magnetic_order": "none"}, "notes_on_the_results": {"notes": ["The basins leave out 4% of the cell, where the density is under 0.001 electrons per bohr³.", "The remaining notes are on the crystal's structure and ground state.", "Its volume ends 8% smaller than in the measured structure from which it began. The calculation leaves out thermal and zero-point expansion."]}, "run_times": {"this_property": ["Our DFT code, r²SCAN+rVV10 single point with Bader charges (72 atoms, 72 k-points): 31 s on 16 vCPUs (AMD EPYC)."]}}